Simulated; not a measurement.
{"formula": "SrMnO3", "space_group": "Pm-3m", "property": "magnetocrystalline anisotropy and orbital moments", "method": {"name": "r²SCAN with spin–orbit coupling, by second variation with a local stand-in for r²SCAN's exchange–correlation kernel in the spins' response", "program": "dft", "known_error": "On insulators with first-row d³ or high-spin d⁵ ions in our tests, it missed the measured anisotropy by up to 0.35 meV per magnetic atom."}, "notes": ["In the calculated order, spins are opposed in all of the Mn–Mn pairs at 3.80 Å and in none at 5.37 Å. The real crystal's pattern can be another.", "Spin–orbit coupling is added to the collinear state by second variation. In r²SCAN the spin moments within atomic spheres are Mn ±2.39 μB. This calculation leaves out the U, so its moments and gap differ from the ground state's. Without spin–orbit coupling, and on a rough k-mesh, the gap is about 0.9 eV.", "Orbital moments are means over a site's atoms, within atomic spheres, in second variation, and positive where parallel to the atom's spin.", "The finest k-mesh has 1,000 points, with 71 empty bands and a smearing of 0.05 eV.", "The anisotropy is for 0 K, and includes the dipolar energy. We haven't tested the orbital moments against measurements.", "The remaining notes are on the crystal's structure and ground state.", "In our tests on oxides, the gap in r²SCAN with a U missed measured ones by 0.5 eV on average, and was about as often too wide as too narrow.", "r²SCAN+U can choose the wrong magnetic order, or give one to a crystal that really has none."], "structure": {"cell": {"a": 3.798}, "sites": [["Sr", "1a", 0, 0, 0], ["Mn", "1b", 0.5, 0.5, 0.5], ["O", "3c", 0, 0.5, 0.5]], "relaxed_in": "r²SCAN+U (U = 1.7 eV on Mn)", "starting_structure": "a calculated one from the Open Quantum Materials Database"}, "values": {"anisotropy_constant_MJ_per_m3": 0.0, "anisotropy_energy_meV_per_magnetic_atom": 0.0, "easy_plane_at_right_angles_to": "[111]", "direction_is_clear_of_the_known_error": false, "orbital_moments_μB": {"spins along [111]": {"Mn": -0.018}, "spins along [1 −1 0]": {"Mn": -0.018}}}, "ground_state": {"method": "r²SCAN+U", "program": "dft", "energy_above_hull_meV_per_atom": 40, "magnetic_order": "antiferromagnetic"}, "notes_on_the_results": {"notes": ["The spins come out lying in the plane at right angles to [111]. Along [111] they cost 0.0000 meV per magnetic atom more, so K = 0.0000 MJ/m³, to within about 0.0004 from the k-points and their smearing. K is too near its error, so which direction is easier isn't settled.", "In meV per magnetic atom, the energy along [1 −1 0] less that along [111] is made of +0.0000 from spin–orbit coupling in second variation and +0.0000 from the dipolar fields of every atom's moment, an anion's too (without a sample's shape). Half the change in each element's spin–orbit energy is Sr +0.0000, Mn +0.0000, O +0.0000. That splits what two elements cause together equally between them, and would add up to the first part if second order were exact.", "The remaining notes are on the crystal's structure and ground state.", "The crystal's relaxation began in space group R-3c with 10 atoms in the primitive cell, and ended within 0.03 Å of the higher symmetry of space group Pm-3m.", "The crystal lies 40 meV per atom above another structure of this formula, one from the Materials Project in space group C222_1."]}, "run_times": {"this_property": ["r²SCAN single point with force-theorem magnetic anisotropy (10 atoms, 5×5×5 k-mesh, spin-polarised): 48 s on 4 vCPUs (Intel Xeon).", "r²SCAN single point with force-theorem magnetic anisotropy (10 atoms, 5×5×5 k-mesh, 10×10×10 k-mesh for the non-self-consistent bands, spin-polarised): 42 s on 16 vCPUs (Intel Xeon).", "pymatgen, Ewald sums of magnetic dipoles: 2 s on 4 vCPUs (Intel Xeon).", "Together these used 15 vCPU-minutes."]}}